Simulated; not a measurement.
{"formula": "SrCaTe4", "space_group": "P4/nbm", "property": "refractive index and optical absorption", "method": {"name": "r²SCAN+rVV10 by independent particles, moved to HSE06's gap, without excitons, local fields, phonons or spin–orbit coupling", "program": "dft", "known_error": "In our tests on 54 crystals with direct gaps over 1.2 eV, it missed the refractive index measured below the gap by 3% on average, while Abbe numbers were about a quarter too high, and absorption near the edge was often only half the measured."}, "notes": ["Local fields, which are strong in a molecule or a molecular ion, would lower the index most along its bonds, and can halve the birefringence. If p, d or f levels of Te form a band edge, spin–orbit coupling mixes them, which can brighten a weak or forbidden transition, though not one that parity forbids, and can shrink the spread between polarisations."], "caution": "Some of these results are doubtful; see the notes after them.", "values": {"refractive_index_at_long_wavelengths": 3.0, "electronic_permittivity": 9.03, "refractive_index_at_589_nm": 3.96, "refractive_index_at_589_nm_by_polarisation": {"across c": 4.43, "along c": 2.83}, "birefringence_at_long_wavelengths": 0.802, "birefringence_at_589_nm": 1.595, "abbe_number": null, "onset_of_direct_absorption_at_1_per_μm_eV": 1.93, "onset_above_band_gap_eV": 1.18, "onset_of_direct_absorption_at_10_per_μm_eV": 2.14, "direct_absorption_at_589_nm_per_μm": 8.6, "efficiency_of_an_ideal_solar_cell_0.5_μm_thick_by_direct_absorption_percent": 6.7}, "structure": {"origin_choice": 2, "cell": {"a": 6.93, "c": 8.159}, "sites": [["Sr", "2a", 0.25, 0.25, 0], ["Ca", "2b", 0.25, 0.25, 0.5], ["Te", "8m", 0.1076, 0.8924, 0.2614]], "relaxed_in": "r²SCAN+rVV10", "starting_structure": "a calculated one from the Alexandria database"}, "ground_state": {"method": "r²SCAN+rVV10", "program": "dft", "energy_above_hull_meV_per_atom": 30, "magnetic_order": "none"}, "notes_on_the_results": {"notes": ["Every transition is moved up by 0.35 eV, which makes the least direct gap 1.72 eV, as in HSE06. The band gap in HSE06 is 0.75 eV, and without phonons nothing is absorbed between the two.", "The transition across r²SCAN+rVV10's least direct gap, at Γ, is forbidden or nearly so: its Kane energy 2|p|²/m is under 0.01 eV. The first transition at that point whose mean Kane energy is 1 eV or more lies 1.28 eV higher.", "Some polarisation reaches 1 per μm at 1.92 eV, and at 2.09 eV all of them do, a spread of 0.17 eV. By axis, it is first reached at 1.92 eV across c and 2.09 eV along c.", "Up to 9 eV, the mean ε₂, smoothed by 0.1 eV, has peaks of 8.4 at 2.4 eV, 15 at 3.2 eV, 9.4 at 4.8 eV and 9.5 at 6.1 eV.", "Light of 589 nm lies above the direct gap, so the index there is the real part of a complex one, which we haven't tested and which can change fast with the wavelength. The mean index doesn't rise from 656 nm to 486, where it is 3.68 and 3.20, so it has no Abbe number.", "Sunlight (AM1.5G) offers 57.5 mA/cm² above the band gap of 0.75 eV, of which a film 500 nm thick on a mirror, with no reflection at its front, absorbs 16.5 by direct transitions. With only the radiative loss of a perfect absorber with that gap, a film's efficiency would be 6.7%. With so indirect a gap a real film also absorbs with a phonon's help, as silicon does, and could be far more efficient.", "Spin–orbit coupling, which is left out, narrows the least direct gap by 0.06 eV, and may move the onsets by as much.", "The onsets share the error of HSE06's gap. In our tests on 27 semiconductors to which it gave under 1 eV, HSE06 missed the measured gap by 0.2 eV on average.", "The remaining notes are on the crystal's structure and ground state.", "In r²SCAN+rVV10, a gap as narrow as this crystal's is often half the real one, or less."]}, "run_times": {"this_property": ["HSE06 single point with band energies (12 atoms, 54 k-points, bands at 6 k-points): 43 s on 16 vCPUs (AMD EPYC).", "r²SCAN+rVV10 single point with independent-particle optics (12 atoms, 5×5×5 k-mesh, 172 bands, k·p interpolation between the k-points): 1.7 min on 4 vCPUs (AMD EPYC).", "r²SCAN+rVV10 single point with independent-particle optics (12 atoms, 5×5×5 k-mesh, 1 k-point for the optics, 40 empty bands): 37 s on 4 vCPUs (AMD EPYC).", "Together these used 21 vCPU-minutes."]}}